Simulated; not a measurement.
{"formula": "Sr4Pd2Al3", "space_group": "C2/m", "property": "plasma frequency and Fermi velocity", "method": {"name": "r²SCAN", "program": "The DFT code and BoltzTraP2 26.3.1", "known_error": "In our tests on 28 metals, its plasma frequencies missed the measured ones by 13% in the median and were mostly too high, most of all in the magnets Fe and FeSn, at 1.7 and 2.6 times the measured."}, "notes": ["BoltzTraP2 interpolated the bands from 5007 irreducible k-points. The sums over the Fermi surface are at 300 K, without spin–orbit coupling. The plasma frequency is Drude's, unscreened. All electrons are taken to have one mean free path λ, which isn't calculated. Correlations that make electrons heavier are left out."], "values": {"plasma_frequency_eV": 3.11, "rms_fermi_velocity_1e5_m_per_s": 4.42, "resistivity_times_mean_free_path_1e-16_ohm_m2": 25.5, "lowest_plasma_frequency_eV": 2.32, "highest_plasma_frequency_eV": 4.02, "resistivity_times_mean_free_path_along_best_axis_1e-16_ohm_m2": 17.4, "resistivity_times_mean_free_path_along_worst_axis_1e-16_ohm_m2": 42.6}, "structure": {"cell": {"a": 16.984, "b": 4.138, "c": 7.692, "beta": 108.78}, "sites": [["Sr", "4i", 0.2317, 0, 0.1907], ["Sr", "4i", 0.4214, 0, 0.612], ["Pd", "4i", 0.4159, 0, 0.0496], ["Al", "2a", 0, 0, 0], ["Al", "4i", 0.0946, 0, 0.7637]], "relaxed_in": "r²SCAN", "starting_structure": "a calculated one from the Alexandria database"}, "ground_state": {"method": "r²SCAN", "program": "dft", "energy_above_hull_meV_per_atom": 62, "magnetic_order": "none"}, "notes_on_the_results": {"notes": ["The plasma frequency is 4.02 eV along b, 2.74 at 21° from c and 2.32 at 13° from [101], with a root mean square of 3.11. On their own k-mesh, these sums have 0.54 states per eV and atom at the Fermi level.", "The resistivity times λ is 17.4 × 10⁻¹⁶ Ω m² along b, 27.5 at 19° from c and 42.6 at 19° from the normal to the bc plane, with a harmonic mean of 25.5."]}, "run_times": {"this_property": ["r²SCAN single point with band energies, 12 runs (9 atoms, 200 k-points): from 7 s (bands at 262 k-points) to 39 s (bands at 1,669 k-points) on 16 vCPUs, summing to 3.0 min.", "BoltzTraP2, band interpolation and Boltzmann transport, 4 runs (9 atoms, 6 bands): from 2 s (86 irreducible k-points) to 14 s (1,897 irreducible k-points) on 4 vCPUs (AMD EPYC), summing to 23 s.", "BoltzTraP2, band interpolation and Boltzmann transport (9 atoms, 6 bands, 5,007 irreducible k-points): 75 s on 32 vCPUs (AMD EPYC).", "Together these used 90 vCPU-minutes."]}}